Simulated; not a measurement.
{"material": "R-3m PdCoO₂(0001) on R-3m SrSn₂As₂(0001)", "family": "joints between two conductors", "design": {"substrate": "SrSn2As2", "film": "PdCoO2", "fit": 1}, "method": "One abrupt interface between two stoichiometric slabs in vacuum, at 0 K, with the film strained to the substrate. Indices are on the axes of each space group's standard setting. Each crystal was relaxed beforehand in r²SCAN+rVV10 in VASP. The learned potential PET-MAD ranked its faces and endings, and with D3 chose the arrangement, and but for magnetic metals and some other magnets set the film's thinning and inner displacements and each slab's far face, which DFT holds as they are. r²SCAN+rVV10 in our DFT code (PAW, 480 eV, dipole correction) relaxed up to 6 Å on each side of the interface, and the same atoms of each slab alone, for up to three pairs of endings. The values are those of the pair with the highest work of separation less the cost of its two cuts, which is the potential's less what the bare slabs gain in DFT.", "check_against_measurements": {"summary": "The works were compared with published values for 30 pairs. The 6 pairs of solid elements, whose values rest on estimated surface energies, were 0.27 J/m² off (root mean square), but the 24 of a metal on a carbide, nitride or boride, mostly measured as liquid drops and then raised by 28% (the median by which the solid metals' calculated surface energies exceed their liquids' measured surface tensions), were 1.3 J/m² too high on average, and their differences hardly beat predicting none (1.15 against 1.26 J/m²). The work functions of 41 faces, nearly all of elements, were 0.31 eV off, and 0.11 eV too low on average. Works between other compounds, and the distance, are unchecked. About a fifth of the library was added after this comparison: most of its magnets, ordered alloys and semimetals, every crystal of over 24 atoms, and those with Pr, Nd or a noble gas.", "properties": {"work of separation": {"bar": "missed, with an error in a change of 1.18 J/m², against a bar of 0.45 and 1.44 for predicting no change", "least_change_taken_as_resolved": "1.45 J/m²"}, "contact potential": {"bar": "missed, with an error in a change of 0.41 eV, against a bar of 0.30 and 0.82 for predicting no change", "least_change_taken_as_resolved": "0.45 eV"}}}, "warnings": ["Nothing tests how far the two crystals would react in time, or whether this interface could be grown. Other faces, endings or oxygen contents can give very different values."], "caution": "Some of these results are doubtful; see the notes after them.", "substrate": {"formula": "SrSn2As2", "space_group": "R-3m", "lattice_lengths_A": [4.23, 4.23, 26.685], "face": "(0001)", "cells_in_the_ending": 1, "outer_planes_before_relaxing": "Sn, As at 1.4 Å", "on_the_relaxed_bare_face": "each element's outermost atom lies at a depth of 0.0 Å for Sn, 1.4 Å for As and 3.4 Å for Sr", "bare_work_function_eV": 3.79}, "film": {"formula": "PdCoO2", "space_group": "R-3m", "lattice_lengths_A": [2.817, 2.817, 17.74], "face": "(0001)", "cells_in_the_ending": 1, "outer_planes_before_relaxing": "Pd, O at 2.0 Å, Co at 3.0 Å", "on_the_relaxed_bare_face": "each element's outermost atom lies at a depth of 0.0 Å for Pd, 2.1 Å for O and 3.0 Å for Co", "note": "The lattice lengths are the unstrained crystal's, and the bare levels the strained film's.", "bare_work_function_eV": 4.52}, "fit": "9 cells of PdCoO₂(0001) on 4 of SrSn₂As₂(0001), with [11-20] along [1-210], in 62.0 Å² and 112 atoms; the film is strained by +0.1% and +0.1% in the plane and +0.2% along its normal", "values": {"work_of_separation_J_per_m2": 2.59, "shortest_distance_across_A": 2.48, "contact_potential_eV": 0.73}, "standard_errors": {"contact_potential_eV": 0.19}, "definitions": {"work_of_separation_J_per_m2": "The energy to part the interface into two relaxed slabs, with the film still strained.", "shortest_distance_across_A": "The shortest distance between an atom of the substrate and one of the film.", "contact_potential_eV": "The film's work function less the substrate's, on the bare faces that join.", "standard_errors": "Rough allowances for tied endings, a field in a slab, charge in r²SCAN's bands or a semimetal's gap on the k-mesh. They aren't statistical, and leave out the method's own error."}, "search": ["the learned potential PET-MAD, with D3's dispersion, relaxed 32 placings of 2 pairs of endings, and has a work of separation of 2.36 J/m² for this one", "SrSn₂As₂ ends, before relaxing and in one cell of its face, in Sn, As at 1.4 Å", "PdCoO₂ ends, before relaxing and in one cell of its face, in Pd, O at 2.0 Å, Co at 3.0 Å"], "other_endings": ["in the same DFT with PdCoO₂ ending in O, Co at 1.0 Å, O at 1.9 Å, which ranks 0.73 J/m² behind: contact potential +4.11 eV and work of separation 1.89 J/m², with a bare work function of 7.89 eV for PdCoO₂ and O–Sn nearest across (its joined cell's furthest atom, of Sn, moved 0.28 Å)"], "bonding": "shortest distance across 2.48 Å (Pd–Sn, the film's atom first); contacts within 1.17 times their covalent radii and 0.7 Å of both atoms' shortest: Pd–Sn 16.1 per nm² at 2.48–2.87 Å, Pd–As 1.6 per nm² at 2.85 Å", "structure": {"cell_A": [[8.46, 0.0, 0.0], [-4.23, 7.326, 0.0], [0.0, 0.0, 40.96]], "symbols": "Sn As Sr As Sn Sn As Sr As Sn Sn As Sr As Sn Sn As Sr As Sn Sn As Sr As Sn Sn As Sr As Sn Sn As Sr As Sn Sn As Sr As Sn O Co O Pd O Co O Pd O Co O Pd O Co O Pd O Co O Pd O Co O Pd O Co O Pd O Co O Pd O Co O Pd O Co O Pd O Co O Pd O Co O Pd O Co O Pd O Co O Pd O Co O Pd O Co O Pd O Co O Pd O Co O Pd", "substrate_atoms": 40, "positions_from_the_learned_potential_A": [[-0.0, 2.44, 6.73], [-0.0, 0.0, 8.11], [2.11, 1.22, 10.04], [0.0, 2.44, 12.02], [2.11, 3.66, 13.37], [2.11, 1.22, 15.61], [0.0, 2.44, 16.97], [4.22, 7.32, 18.81], [2.11, 1.21, 20.75], [0.02, 2.15, 22.31], [-2.12, 6.11, 6.73], [-2.12, 3.67, 8.11], [-0.0, 4.89, 10.04], [-2.11, 6.11, 12.02], [-0.0, 7.33, 13.37], [0.0, 4.88, 15.61], [-2.11, 6.11, 16.97], [-2.08, 3.68, 18.92], [0.03, 4.89, 21.7], [-2.35, 6.26, 22.31], [4.23, 2.44, 6.73], [4.23, 0.0, 8.11], [6.34, 1.22, 10.04], [4.23, 2.44, 12.02], [6.34, 3.66, 13.37], [6.34, 1.22, 15.61], [4.23, 2.44, 16.97], [-0.0, 7.28, 18.92], [6.36, 1.22, 20.76], [4.23, 2.45, 22.05], [2.11, 6.11, 6.73], [2.11, 3.67, 8.11], [4.23, 4.89, 10.04], [2.11, 6.11, 12.02], [4.23, 7.33, 13.37], [4.23, 4.88, 15.61], [2.11, 6.11, 16.97], [2.07, 3.68, 18.93], [4.24, 4.89, 20.75], [2.41, 6.27, 22.32], [4.24, 4.06, 34.23], [-2.81, 4.87, 33.37], [-1.4, 5.69, 32.38], [-1.4, 5.68, 30.42], [-1.39, 5.68, 28.42], [4.24, 4.06, 27.5], [5.64, 4.85, 26.54], [-2.8, 4.87, 24.43], [-1.4, 4.06, 34.23], [0.01, 4.87, 33.37], [1.42, 5.69, 32.38], [1.42, 5.68, 30.42], [1.42, 5.68, 28.42], [-1.39, 4.05, 27.46], [0.02, 4.87, 26.45], [0.02, 4.87, 24.25], [1.42, 4.06, 34.23], [2.83, 4.87, 33.37], [4.24, 5.69, 32.38], [4.24, 5.68, 30.42], [4.25, 5.69, 28.43], [1.42, 4.05, 27.46], [2.84, 4.85, 26.54], [2.83, 4.86, 24.43], [5.65, 1.62, 34.23], [-1.4, 2.43, 33.37], [0.01, 3.24, 32.38], [0.01, 3.24, 30.42], [0.01, 3.24, 28.42], [5.66, 1.61, 27.5], [7.05, 2.42, 26.55], [-1.4, 2.44, 24.43], [0.01, 1.62, 34.23], [1.42, 2.43, 33.37], [2.83, 3.24, 32.38], [2.83, 3.24, 30.42], [2.83, 3.25, 28.44], [0.01, 1.61, 27.46], [1.44, 2.42, 26.55], [1.44, 2.44, 24.43], [2.83, 1.62, 34.23], [4.24, 2.43, 33.37], [5.65, 3.24, 32.38], [5.65, 3.24, 30.42], [5.67, 3.25, 28.44], [2.83, 1.61, 27.5], [4.24, 2.42, 26.56], [4.25, 2.43, 24.51], [2.83, 6.5, 34.23], [-4.22, 7.31, 33.37], [1.42, 0.8, 32.38], [1.42, 0.8, 30.42], [1.42, 0.79, 28.43], [2.84, 6.5, 27.46], [-4.21, 7.31, 26.5], [-4.21, 7.32, 24.18], [-2.81, 6.5, 34.23], [-1.4, 7.31, 33.37], [4.24, 0.8, 32.38], [4.24, 0.8, 30.42], [4.24, 0.78, 28.44], [-2.81, 6.5, 27.46], [-1.39, 7.33, 26.55], [-1.38, 7.32, 24.44], [0.01, 6.5, 34.23], [1.42, 7.31, 33.37], [7.06, 0.8, 32.38], [7.06, 0.8, 30.42], [7.07, 0.79, 28.43], [0.01, 6.49, 27.46], [1.42, 7.33, 26.55], [1.41, 7.32, 24.44]], "relaxed_positions_A": [[-0.0, 2.44, 6.73], [-0.0, 0.0, 8.11], [2.11, 1.22, 10.04], [0.0, 2.44, 12.02], [2.11, 3.66, 13.37], [2.11, 1.22, 15.61], [0.0, 2.44, 16.97], [4.24, 7.32, 18.88], [2.12, 1.22, 20.78], [0.01, 2.19, 22.38], [-2.12, 6.11, 6.73], [-2.12, 3.67, 8.11], [-0.0, 4.89, 10.04], [-2.11, 6.11, 12.02], [0.0, 7.33, 13.37], [0.0, 4.88, 15.61], [-2.11, 6.11, 16.97], [-2.07, 3.68, 18.96], [-0.01, 4.89, 21.52], [-2.35, 6.24, 22.39], [4.23, 2.44, 6.73], [4.23, 0.0, 8.11], [6.34, 1.22, 10.04], [4.23, 2.44, 12.02], [6.34, 3.66, 13.37], [6.34, 1.22, 15.61], [4.23, 2.44, 16.97], [0.01, 7.28, 18.96], [6.34, 1.22, 20.78], [4.23, 2.44, 22.09], [2.11, 6.11, 6.73], [2.11, 3.67, 8.11], [4.23, 4.89, 10.04], [2.11, 6.11, 12.02], [4.23, 7.33, 13.37], [4.23, 4.88, 15.61], [2.11, 6.11, 16.97], [2.09, 3.68, 18.97], [4.23, 4.88, 20.78], [2.35, 6.23, 22.38], [4.25, 4.06, 34.33], [-2.8, 4.87, 33.46], [-1.39, 5.69, 32.48], [-1.39, 5.68, 30.52], [-1.39, 5.68, 28.51], [4.25, 4.05, 27.59], [5.65, 4.85, 26.63], [-2.82, 4.87, 24.5], [-1.39, 4.06, 34.33], [0.02, 4.87, 33.46], [1.43, 5.69, 32.48], [1.43, 5.68, 30.52], [1.42, 5.68, 28.51], [-1.39, 4.05, 27.55], [0.02, 4.87, 26.53], [0.01, 4.87, 24.38], [1.43, 4.06, 34.33], [2.84, 4.87, 33.46], [4.25, 5.69, 32.48], [4.25, 5.68, 30.52], [4.25, 5.69, 28.52], [1.43, 4.05, 27.55], [2.85, 4.85, 26.62], [2.83, 4.88, 24.49], [5.66, 1.62, 34.33], [-1.39, 2.43, 33.46], [0.02, 3.24, 32.48], [0.02, 3.24, 30.52], [0.02, 3.24, 28.51], [5.66, 1.61, 27.59], [7.05, 2.42, 26.63], [-1.39, 2.43, 24.5], [0.02, 1.62, 34.33], [1.43, 2.43, 33.46], [2.84, 3.24, 32.48], [2.84, 3.24, 30.52], [2.83, 3.24, 28.53], [0.02, 1.6, 27.56], [1.45, 2.42, 26.62], [1.41, 2.43, 24.49], [2.84, 1.62, 34.33], [4.25, 2.43, 33.46], [5.66, 3.24, 32.48], [5.66, 3.24, 30.52], [5.67, 3.24, 28.54], [2.84, 1.61, 27.59], [4.25, 2.42, 26.63], [4.24, 2.43, 24.57], [2.84, 6.5, 34.33], [-4.21, 7.32, 33.46], [1.43, 0.8, 32.48], [1.43, 0.8, 30.52], [1.42, 0.79, 28.52], [2.84, 6.5, 27.56], [-4.21, 7.31, 26.58], [-4.23, 7.32, 24.22], [-2.8, 6.5, 34.33], [-1.39, 7.32, 33.46], [4.25, 0.8, 32.48], [4.25, 0.8, 30.52], [4.25, 0.78, 28.54], [-2.81, 6.5, 27.55], [-1.39, 7.33, 26.63], [-1.4, 7.32, 24.5], [0.02, 6.5, 34.33], [1.43, 7.32, 33.46], [7.07, 0.8, 32.48], [7.07, 0.8, 30.52], [7.07, 0.79, 28.52], [0.02, 6.5, 27.55], [1.42, 7.33, 26.63], [1.42, 7.31, 24.5]], "largest_force_eV_per_A": 0.065}, "notes_on_the_results": {"warnings": ["SrSn₂As₂ has few states at its Fermi level, which its faces, strain or doping can therefore move, and it's calculated without spin–orbit coupling. On this k-mesh its slab shows a gap of 0.38 eV, within which that level is unsure, and the standard errors allow half of it."]}, "run_times": ["structure search with the learned potential PET-MAD and D3 (112 atoms): 247 s on 16 vCPUs (AMD EPYC).", "r²SCAN+rVV10 relaxation of a slab in our DFT code, 5 runs (40 to 112 atoms): 41 to 499 s each on 16 vCPUs (AMD EPYC, Intel Xeon).", "r²SCAN+rVV10 single point of a slab in our DFT code, 2 runs (112 atoms): 639 to 739 s each on 60 vCPUs (Intel Xeon).", "r²SCAN+rVV10 single point of a slab in our DFT code, 3 runs (40 to 72 atoms): 205 to 308 s each on 16 vCPUs (AMD EPYC, Intel Xeon)."]}